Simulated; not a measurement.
{"formula": "VAl3", "space_group": "I4/mmm", "property": "an error bar on a formation energy", "method": {"name": "BEEF-vdW's ensemble, starting from the crystal as relaxed in r²SCAN", "program": "VASP 6.6.1", "settings": {"compare": "elements"}, "run_in": "BEEF-vdW", "as_run": ["Energies in BEEF-vdW, by VASP. Each spread is one standard deviation over its ensemble of functionals, with the structures and densities held.", "The crystal was relaxed again in BEEF-vdW, without spin, as its ground state had no moments, and its volume grew by 1.8%."], "by_quantity": ["formation energy: BEEF-vdW, with its ensemble's spread"], "in_general": "The crystal, its elements and competing phases are relaxed in BEEF-vdW, which has an ensemble of variants (Wellendorff et al., 2012). All variants are GGAs with the same dispersion, so their spread misses shared errors. Of our 124 nonmagnetic compounds, 65% had a measured enthalpy within one spread. BEEF-vdW's formation enthalpies averaged 0.18 eV per atom too shallow for insulators, 0.12 for carbides, nitrides and borides, and about right for intermetallics. VASP gives the energies, their parts, forces and stresses, and ASE makes the ensemble's members from the parts. Our own scripts step the structures to their minima, take differences between phases, and work out the members' spread and shares."}, "notes": ["Energies in BEEF-vdW, by VASP. Each spread is one standard deviation over its ensemble of functionals, with the structures and densities held.", "It wasn't set against any competing phase."], "structure": {"cell": {"a": 3.744, "c": 8.24}, "sites": [["V", "2a", 0, 0, 0], ["Al", "2b", 0, 0, 0.5], ["Al", "4d", 0, 0.5, 0.25]], "relaxed_in": "r²SCAN", "starting_structure": "a calculated one from the Materials Project"}, "values": {"formation_energy_in_BEEF-vdW_in_eV_per_atom": -0.304, "spread_of_the_formation_energy_over_BEEF-vdW's_ensemble_in_eV_per_atom": 0.035}, "notes_on_the_results": {"notes": ["The crystal was relaxed again in BEEF-vdW, without spin, as its ground state had no moments, and its volume grew by 1.8%.", "Formation energy: −0.304 eV per atom, with a spread of 0.035, from bcc V (space group Im-3m) and fcc Al (space group Fm-3m)."], "on_the_method": {"uncertainty_of_the_calculation": {"formation energy": "0.03 eV per atom"}}}, "run_times": {"this_calculation": ["VASP, BEEF-vdW single point (4 atoms, 75 k-points, light settings): 12 s on 16 vCPUs (AMD EPYC).", "The learned potential PET-OMat, finite-difference Hessian to precondition DFT's relaxation, 3 runs (4 atoms): 8 to 12 s each on 4 vCPUs, summing to 32 s.", "VASP, BEEF-vdW relaxation, 3 runs (4 atoms, 3 steps): from 23 s (144 k-points) to 2.6 min (2,025 k-points) on 16 vCPUs (AMD EPYC), summing to 3.8 min.", "VASP, BEEF-vdW single point with its error ensemble, 3 runs: from 16 s (1 atom, 19×19×19 k-mesh) to 41 s (4 atoms, 2,025 k-points) on 16 vCPUs, summing to 79 s.", "Together these used 86 vCPU-minutes."]}}